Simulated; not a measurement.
{"formula": "LaYPd4In2", "space_group": "P-6m2", "property": "plasma frequency and Fermi velocity", "method": {"name": "r²SCAN", "program": "The DFT code and BoltzTraP2 26.3.1", "known_error": "In our tests on 28 metals, its plasma frequencies missed the measured ones by 13% in the median and were mostly too high, most of all in the magnets Fe and FeSn, at 1.7 and 2.6 times the measured."}, "notes": ["BoltzTraP2 interpolated the bands from 264 irreducible k-points. The sums over the Fermi surface are at 300 K, without spin–orbit coupling. The plasma frequency is Drude's, unscreened. All electrons are taken to have one mean free path λ, which isn't calculated. Correlations that make electrons heavier are left out."], "structure": {"cell": {"a": 4.621, "c": 9.134}, "sites": [["La", "1a", 0, 0, 0], ["Y", "1d", "1/3", "2/3", 0.5], ["Pd", "2g", 0, 0, 0.339], ["Pd", "2h", "1/3", "2/3", 0.1779], ["In", "2i", "2/3", "1/3", 0.2625]], "relaxed_in": "r²SCAN", "starting_structure": "a calculated one from the Open Quantum Materials Database"}, "values": {"plasma_frequency_eV": 4.64, "rms_fermi_velocity_1e5_m_per_s": 5.79, "resistivity_times_mean_free_path_1e-16_ohm_m2": 14.0, "lowest_plasma_frequency_eV": 3.41, "highest_plasma_frequency_eV": 5.15, "resistivity_times_mean_free_path_along_best_axis_1e-16_ohm_m2": 11.7, "resistivity_times_mean_free_path_along_worst_axis_1e-16_ohm_m2": 23.3}, "ground_state": {"method": "r²SCAN", "program": "dft", "energy_above_hull_meV_per_atom": 3, "magnetic_order": "none"}, "notes_on_the_results": {"notes": ["The plasma frequency is 5.15 eV in the ab plane and 3.41 along c, with a root mean square of 4.64. On their own k-mesh, these sums have 0.52 states per eV and atom at the Fermi level.", "The resistivity times λ is 11.7 × 10⁻¹⁶ Ω m² in the ab plane and 23.3 along c, with a harmonic mean of 14.0."]}, "run_times": {"this_property": ["r²SCAN single point with band energies, 2 runs (8 atoms, 405 k-points): 19 s (bands at 42 k-points) and 32 s (bands at 120 k-points) on 4 vCPUs (AMD EPYC).", "r²SCAN single point with band energies, 3 runs (8 atoms, 405 k-points): from 16 s (bands at 264 k-points) to 23 s (bands at 320 k-points) on 16 vCPUs (AMD EPYC), summing to 61 s.", "BoltzTraP2, band interpolation and Boltzmann transport, 3 runs (8 atoms, 6 bands): from 6 s (120 irreducible k-points) to 8 s (264 irreducible k-points) on 4 vCPUs (Intel Xeon), summing to 21 s.", "Together these used 21 vCPU-minutes."]}}